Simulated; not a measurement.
{"formula": "Sr3CaPt2", "space_group": "C2/m", "property": "electric field gradients and quadrupole couplings", "method": {"name": "r²SCAN", "program": "dft", "known_error": "These runs use's own PAW data, which differ from the ground state's."}, "notes": ["The gradients are for atoms at rest. Vzz is the tensor's principal value of largest size. A coupling is the size of eQVzz/h, for the isotope's tabulated quadrupole moment Q (Stone, IAEA, INDC(NDS)-0833, 2021). A site's number counts its element's sites in the structure's order.", "Spin–orbit coupling is left out, which can move the gradients at and beside Pt. In our tests it moved some heavy elements' by next to nothing, and Bi's in Bi₂Se₃ by over half."], "caution": "Some of these results are doubtful; see the notes after them.", "values": {"sites": {"Sr1": {"Vzz_1e21_V_per_m2": 2.76, "asymmetry": 0.1, "isotope": "87Sr", "quadrupole_coupling_size_MHz": 20.4, "highest_NQR_line_MHz": 3.39}, "Sr2": {"Vzz_1e21_V_per_m2": 1.4, "asymmetry": 0.85, "isotope": "87Sr", "quadrupole_coupling_size_MHz": 10.3, "highest_NQR_line_MHz": 1.62}, "Sr3": {"Vzz_1e21_V_per_m2": 2.89, "asymmetry": 0.27, "isotope": "87Sr", "quadrupole_coupling_size_MHz": 21.3, "highest_NQR_line_MHz": 3.54}, "Ca": {"Vzz_1e21_V_per_m2": -0.42, "asymmetry": 0.18, "isotope": "43Ca", "quadrupole_coupling_size_MHz": 0.412, "highest_NQR_line_MHz": 0.088}, "Pt1": {"Vzz_1e21_V_per_m2": 4.45, "asymmetry": 0.98}, "Pt2": {"Vzz_1e21_V_per_m2": -2.93, "asymmetry": 0.65, "Vzz_axis": "at 43° to its shortest bond (to Ca)"}}}, "structure": {"cell": {"a": 17.296, "b": 4.597, "c": 11.613, "beta": 115.87}, "sites": [["Sr", "4i", 0.0512, 0, 0.2369], ["Sr", "4i", 0.217, 0, 0.6059], ["Sr", "4i", 0.3372, 0, 0.9885], ["Ca", "4i", 0.4266, 0, 0.3441], ["Pt", "4i", 0.142, 0, 0.8224], ["Pt", "4i", 0.3851, 0, 0.5697]], "relaxed_in": "r²SCAN", "starting_structure": "a calculated one from the Alexandria database"}, "ground_state": {"method": "r²SCAN", "program": "dft", "energy_above_hull_meV_per_atom": 22, "magnetic_order": "none"}, "notes_on_the_results": {"notes": ["By Löwdin's projections in the DFT code, Pt1's d orbitals hold 9.25 electrons, and dxy + dx²−y² − (dxz + dyz)/2 − dz² is 0.00, with z along the axis of Vzz; Pt2's d orbitals hold 9.24 electrons, and dxy + dx²−y² − (dxz + dyz)/2 − dz² is 0.00, with z along the axis of Vzz. These counts move charge from anions to cations, so they compare only between sites with like neighbours, and to about 0.03 electron. A positive imbalance makes Vzz more positive, but uneven p orbitals, which aren't counted, often outweigh it.", "The gradient at Pt1 and Pt2 is what is left of large parts that cancel.", "At Sr1, Sr2, Sr3 and Ca, a coarser mesh of k-points may change the gradient by up to a quarter, or by 0.04 × 10²¹ V/m² where it is small.", "We haven't compared a gradient at Pt1 and Pt2 with measurement, so the known error doesn't cover it.", "Where the asymmetry is near 1, Vzz's sign and axis say little."]}, "run_times": {"this_property": ["r²SCAN single point with electric field gradients (12 atoms, 432 k-points): 4.1 min on 4 vCPUs (Intel Xeon).", "r²SCAN single point with electric field gradients on a coarser k-mesh as a check (12 atoms, 240 k-points): 64 s on 4 vCPUs (Intel Xeon).", "r²SCAN single point (12 atoms, 240 k-points): 21 s on 16 vCPUs (AMD EPYC).", "Together these used 26 vCPU-minutes."]}}